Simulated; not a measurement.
{"formula": "Sr8Pd2Ga", "space_group": "Cm", "property": "Bader charges", "method": {"name": "r²SCAN, with Bader's analysis of the density", "program": "our DFT code", "known_error": "In our tests on over 100 crystals, our DFT code's and VASP's mean charges of an element differed by 0.01 e in the median, and by about 0.3 e at most, in perchlorates, where our DFT code's match a calculation with all the electrons."}, "notes": ["Sites are numbered by element in the order of the structure's list, and are given only where an element's atoms differ by 0.05 e or more.", "A Bader charge is not an oxidation state: in a salt it's usually smaller, and in an alloy it also counts how the atoms share the space.", "Our own script averages the atoms' charges, and gives any maximum of the density on a bond between two like atoms of a non-metal or metalloid to those atoms.", "Electrons between the atoms, as in an electride, count as an atom's unless the density has a maximum there.", "The remaining notes are on the crystal's structure and ground state.", "r²SCAN can give a metal moments that are too large, or that the real one lacks, and can choose the wrong order."], "structure": {"cell": {"a": 9.381, "b": 13.942, "c": 7.014, "beta": 107.1}, "sites": [["Sr", "2a", 0, 0, 0], ["Sr", "2a", 0.2768, 0, 0.6016], ["Sr", "4b", 0.1266, 0.2893, 0.7725], ["Sr", "4b", 0.3426, 0.3666, 0.3831], ["Sr", "4b", 0.4243, 0.1401, 0.1731], ["Pd", "4b", 0.1462, 0.1865, 0.3301], ["Ga", "2a", 0.6383, 0, 0.9992]], "relaxed_in": "r²SCAN", "starting_structure": "a calculated one from the Alexandria database"}, "values": {"mean_charges_e": {"Sr": 0.96, "Pd": -2.59, "Ga": -2.49}, "charges_of_unlike_sites_e": {"Sr1": 1.07, "Sr2": 1.07, "Sr3": 0.99, "Sr4": 0.83, "Sr5": 0.95}, "mean_basin_volumes_Å3": {"Sr": 31.9, "Pd": 59.9, "Ga": 63.2}}, "ground_state": {"method": "r²SCAN", "program": "our DFT code", "energy_above_hull_meV_per_atom": 102, "magnetic_order": "ferromagnetic"}, "run_times": {"this_property": ["Our DFT code, r²SCAN single point with Bader charges, 2 runs (11 atoms, 216 k-points, spin-polarised): 4.9 to 7.7 min each on 16 vCPUs (Intel Xeon)."]}}